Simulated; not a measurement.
{"formula": "Ti3O3N2", "space_group": "Cm", "property": "relaxed structure and formation energy", "method": {"name": "r²SCAN", "program": "dft", "known_error": "On oxides and halides in our tests, it missed measured formation enthalpies by 0.07 eV per atom and volumes by 1% on average. Its competing phases and elements may have used one too. Put on one zero, their energies agreed within 0.13 meV per atom in nine of ten, but about one magnetic run in fifty ended in another state."}, "notes": ["A learned potential took the relaxation's first steps, and DFT finished it. No distortion of lower symmetry was looked for, except any that an order of spins or orbitals brings, so the crystal may be unstable against one.", "The hull is built from a list of measured and predicted phases of these elements, in the same method. Most of those were relaxed by a learned potential and then loosely by DFT, which in a few left the potential's cell as it was.", "In our tests the cohesive energies of 22 transition metals missed by 0.4 eV per atom on average, and a compound carries its elements' errors in proportion.", "A label such as Ti1 counts that element's sites, in the structure's order.", "The formation energy is relative to ω-Ti (lower in r²SCAN than its usual form), O₂ molecules and N₂ molecules.", "The relaxed crystal is itself among the listed phases, one from the Materials Project.", "The gap in r²SCAN is typically 20 to 30% too narrow, by our tests."], "structure": {"cell": {"a": 9.812, "b": 3.777, "c": 9.899, "beta": 90.57}, "sites": [["Ti", "2a", 0, 0, 0], ["Ti", "2a", 0.0079, 0, 0.3932], ["Ti", "2a", 0.0652, 0, 0.6951], ["Ti", "2a", 0.675, 0, 0.1936], ["Ti", "2a", 0.7204, 0, 0.4966], ["Ti", "2a", 0.73, 0, 0.8882], ["O", "2a", 0.1121, 0, 0.1842], ["O", "2a", 0.5503, 0, 0.0184], ["O", "2a", 0.6155, 0, 0.6898], ["O", "2a", 0.8186, 0, 0.3256], ["O", "2a", 0.909, 0, 0.8215], ["O", "2a", 0.9099, 0, 0.559], ["N", "2a", 0.1694, 0, 0.8663], ["N", "2a", 0.1708, 0, 0.5209], ["N", "2a", 0.5591, 0, 0.3649], ["N", "2a", 0.8192, 0, 0.0599]], "relaxed_in": "r²SCAN", "before_relaxation": {"source": "a calculated one from the Alexandria database", "space_group": "Cm", "cell": {"a": 9.896, "b": 3.802, "c": 9.986, "beta": 90.55}, "sites": [["Ti", "2a", 0, 0, 0], ["Ti", "2a", 0.0086, 0, 0.3954], ["Ti", "2a", 0.0655, 0, 0.6962], ["Ti", "2a", 0.6755, 0, 0.1942], ["Ti", "2a", 0.7203, 0, 0.496], ["Ti", "2a", 0.7301, 0, 0.8897], ["O", "2a", 0.1128, 0, 0.1844], ["O", "2a", 0.5499, 0, 0.0194], ["O", "2a", 0.6154, 0, 0.6908], ["O", "2a", 0.8194, 0, 0.326], ["O", "2a", 0.9088, 0, 0.8221], ["O", "2a", 0.9101, 0, 0.5599], ["N", "2a", 0.1693, 0, 0.8674], ["N", "2a", 0.1712, 0, 0.5221], ["N", "2a", 0.5599, 0, 0.3661], ["N", "2a", 0.8193, 0, 0.0608]]}}, "values": {"formation_energy_eV_per_atom": -2.581, "energy_above_hull_meV_per_atom": 36, "cohesive_energy_eV_per_atom": 6.6, "band_gap_eV": 2.07, "gap_is_direct": false, "least_direct_gap_eV": 2.12, "density_g_per_cm3": 3.98, "volume_Å3_per_atom": 11.46, "magnetic_order": "none", "dimensions_of_bonding": 3, "is_polar": true, "nearest_neighbours_Å": {"Ti–N": 1.88, "Ti–O": 1.88}, "neighbours": {"Ti1": "2 N at 1.88 and 2.13 Å and 4 O (2 at 1.96, 1 at 1.97 and 1 at 2.12 Å) [TiN₂O₄ octahedron, uneven bonds, angles 78 to 102°]", "Ti2": "3 O (1 at 1.91, 1 at 1.97 and 1 at 2.32 Å) and 3 N (2 at 1.97 and 1 at 2.03 Å)", "Ti3 and Ti4": "4 O at 1.91 to 2.11 Å and 2 N at 1.95 to 2.05 Å", "Ti5": "3 O (1 at 1.95, 1 at 1.96 and 1 at 2.18 Å) and 3 N (2 at 1.97 and 1 at 2.04 Å)", "Ti6": "3 O (1 at 1.88, 1 at 2.20 and 1 at 2.25 Å) and 3 N (1 at 1.90 and 2 at 1.99 Å)", "O1 and O3": "4 Ti at 1.95 to 2.32 Å", "O2": "4 Ti (2 at 1.96, 1 at 2.11 and 1 at 2.20 Å)", "O4, O5 and O6": "3 Ti at 1.88 to 2.02 Å", "N1 and N3": "4 Ti at 1.97 to 2.13 Å", "N2": "4 Ti (2 at 1.97, 1 at 2.02 and 1 at 2.03 Å)", "N4": "3 Ti (1 at 1.88, 1 at 1.90 and 1 at 1.95 Å)"}, "shortest_distances_of_other_pairs_Å": {"Ti–Ti": 2.86}, "lowest_mixture_of_other_formulas": [{"formula": "TiO2", "space_group": "I4_1/amd", "share_of_atoms": 0.562, "formation_energy_eV_per_atom": -3.326, "structure_is_from": "the Materials Project"}, {"formula": "Ti8N9", "space_group": "P-1", "share_of_atoms": 0.398, "formation_energy_eV_per_atom": -1.872, "structure_is_from": "our own calculations"}, {"formula": "N2", "space_group": "Pa-3", "share_of_atoms": 0.039, "formation_energy_eV_per_atom": -0.016, "structure_is_from": "the Materials Project"}], "energy_above_that_mixture_meV_per_atom": 36}, "notes_on_the_results": {"notes": ["Through their 4 O and 2 N, Ti1, Ti3 and Ti4 each share edges with 6 Ti, and corners with 4 Ti (Ti–N/O–Ti 123 to 162°). Through their 3 O and 3 N, Ti2, Ti5 and Ti6 each share edges with 6 Ti, and corners with 4 Ti (Ti–N/O–Ti 122 to 162°).", "Another structure of this formula, one from the Materials Project in space group Cm too but with its atoms arranged differently, lies 26 meV per atom below the crystal. That structure has a formation energy of −2.607 eV per atom and 11.4 Å³ per atom, and is listed with 16 atoms in its primitive cell. On its own mesh of k-points, that structure's gap is 2.0 eV in r²SCAN.", "The TiO₂ in the mixture lies 14 meV per atom below its usual form, which is in space group P4_2/mnm (COD 9001681).", "No moments survive from a start with parallel spins.", "The band gap is indirect, from Γ to the zone-boundary point k = (1, 0, 0). The least direct gap lies at Γ. Here k is in the reciprocal axes of the conventional cell."]}, "run_times": {"relaxation_and_ground_state": ["The learned potential PET-MAD, first guess at the structure, which DFT may not use (16 atoms): 14 s on 4 vCPUs (AMD EPYC).", "r²SCAN single point (16 atoms, 48 k-points, spin-polarised): 23 s on 4 vCPUs (AMD EPYC).", "r²SCAN single point (16 atoms, 240 k-points): 16 s on 16 vCPUs (AMD EPYC).", "r²SCAN relaxation (16 atoms, 48 k-points, 7 steps): 12 s on 16 vCPUs (AMD EPYC).", "r²SCAN single point with band energies (16 atoms, 48 k-points, bands at 111 k-points): 12 s on 16 vCPUs (AMD EPYC).", "r²SCAN single point with band energies (16 atoms, 48 k-points, bands at 11 k-points): 15 s on 4 vCPUs (AMD EPYC).", "Together these used 14 vCPU-minutes."]}}